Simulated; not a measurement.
{"formula": "LaPtSn2", "space_group": "Immm", "property": "electric field gradients and quadrupole couplings", "method": {"name": "r²SCAN", "program": "dft", "known_error": "These runs use's own PAW data, which differ from the ground state's."}, "notes": ["The gradients are for atoms at rest. Vzz is the tensor's principal value of largest size. A coupling is the size of eQVzz/h, for the isotope's tabulated quadrupole moment Q (Stone, IAEA, INDC(NDS)-0833, 2021). A site's number counts its element's sites in the structure's order.", "Spin–orbit coupling is left out, which can move the gradients at and beside Pt and Sn. In our tests it moved some heavy elements' by next to nothing, and Bi's in Bi₂Se₃ by over half.", "We haven't compared a gradient at Pt with measurement, so the known error doesn't cover it."], "caution": "Some of these results are doubtful; see the notes after them.", "structure": {"cell": {"a": 4.705, "b": 9.524, "c": 17.806}, "sites": [["La", "4g", 0, 0.2395, 0], ["La", "4i", 0, 0, 0.2045], ["Pt", "8l", 0, 0.2517, 0.3504], ["Sn", "4i", 0, 0, 0.4199], ["Sn", "4j", 0.5, 0, 0.0779], ["Sn", "8l", 0, 0.3427, 0.1979]], "relaxed_in": "r²SCAN", "starting_structure": "a calculated one from the Alexandria database"}, "values": {"sites": {"La1": {"Vzz_1e21_V_per_m2": 4.38, "asymmetry": 0.76, "isotope": "139La", "quadrupole_coupling_size_MHz": 21.8, "highest_NQR_line_MHz": 4.39}, "La2": {"Vzz_1e21_V_per_m2": -2.6, "asymmetry": 0.02, "isotope": "139La", "quadrupole_coupling_size_MHz": 12.9, "highest_NQR_line_MHz": 2.77}, "Pt": {"Vzz_1e21_V_per_m2": 8.61, "asymmetry": 0.74, "Vzz_axis": "at 85° to its shortest bond (to Sn)"}, "Sn1": {"Vzz_1e21_V_per_m2": -16.9, "asymmetry": 0.09}, "Sn2": {"Vzz_1e21_V_per_m2": 8.2, "asymmetry": 0.33}, "Sn3": {"Vzz_1e21_V_per_m2": 16.7, "asymmetry": 0.05}}}, "ground_state": {"method": "r²SCAN", "program": "dft", "energy_above_hull_meV_per_atom": 0, "magnetic_order": "none"}, "notes_on_the_results": {"notes": ["At Pt, a coarser mesh of k-points changes the gradient by 7%.", "By Löwdin's projections in the DFT code, Pt's d orbitals hold 9.03 electrons, and dxy + dx²−y² − (dxz + dyz)/2 − dz² is +0.03, with z along the axis of Vzz. These counts move charge from anions to cations, so they compare only between sites with like neighbours, and to about 0.03 electron. A positive imbalance makes Vzz more positive, but uneven p orbitals, which aren't counted, often outweigh it.", "The gradient at Pt is what is left of large parts that cancel.", "At La1, La2, Sn1, Sn2 and Sn3, a coarser mesh of k-points may change the gradient by up to a quarter, or by 0.04 × 10²¹ V/m² where it is small."]}, "run_times": {"this_property": ["r²SCAN single point with electric field gradients (16 atoms, 540 k-points): 5.5 min on 4 vCPUs (Intel Xeon).", "r²SCAN single point with electric field gradients on a coarser k-mesh as a check (16 atoms, 288 k-points): 2.3 min on 4 vCPUs (Intel Xeon).", "r²SCAN single point (16 atoms, 288 k-points): 30 s on 16 vCPUs (AMD EPYC).", "Together these used 39 vCPU-minutes."]}}